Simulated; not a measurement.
{"fragment": "Al(CH3)2Cl", "formula": "AlC2H6Cl", "face": "Al₃Sc(111)", "about": "Part of a network of reactions for the thermal atomic layer deposition of Al3Sc on itself. The slab was cut from the crystal at rev-vdW-DF2's lattice (a = 4.094 Å), and is 7.3 Å thick, with its lowest 50% of atoms held and Al and Sc outermost. In rev-vdW-DF2 it had the lowest surface energy of 9 endings of 5 low-index faces that aren't polar, each in its smallest cell, at chemical potentials midway between those of the film's equilibria with its two neighbouring solids. In rev-vdW-DF2's tests of this slab with Cl, CO and an adatom, a finer k-mesh than the energies' moved an energy of adsorption by up to 0.03 eV (2.3%), a wider cell (where the site was the same) by 0.04 eV (2.8%), and more held layers by 0.11 eV (7.6%), where the percentages are of those energies' mean size.", "method": "Plane-wave PAW DFT. rev-vdW-DF2 made the structures and vibrations, from starts that learned potentials proposed, and r²SCAN+rVV10, optB88-vdW and RPBE are single points on those structures. optB88-vdW is close kin to rev-vdW-DF2, so their agreement shows little, and RPBE has no dispersion, so it binds large fragments too weakly. A star marks what is adsorbed. Each fragment is alone in its cell on a clean face, where a film that grows is crowded and rough. Energies are electronic, with no zero-point energy unless they say so. The slab is Al48Sc16, with its lowest 32 atoms held, in a cell of 1.16 nm² by 25 Å, with a dipole correction. Its k-mesh is 2×2 shifted for structures and 3×3 shifted for energies, which are extrapolated from a Gaussian smearing of 0.2 eV. Each energy had a search for lower electronic states. rev-vdW-DF2's also tested for a magnet, and the other methods have spin only where it found one. Free molecules and solids were relaxed in rev-vdW-DF2 too, in cells and meshes of their own, and each method has one cutoff for them and the slab. Atoms count as bonded within 1.22 times the sum of their covalent radii plus 0.1 Å, and hollows of different stacking aren't told apart. Wavenumbers are with the slab held still, so by the reduced mass the stretch of a bond to one of its atoms is too low, by up to about half where that atom is much the lighter.", "search": "The learned potential PET-MAD relaxed 112 starts, which were made by bringing the free molecule down onto the face, and as that could put its centre on the slab, 48 more that were docked. It then tried 64 changes to the lowest. Another learned potential relaxed 144 more starts. DFT relaxed 5 of the proposed structures. Its metal stayed off the slab. ", "known_errors": ["Against 9 binding energies of H, O and small molecules on Ru, Rh and Ir, derived from measurements, the mean absolute error was 0.33 eV (29% of the mean size) in rev-vdW-DF2, 0.49 (43%) in r²SCAN+rVV10, 0.33 (29%) in optB88-vdW and 0.29 (25%) in RPBE. In rev-vdW-DF2, all of them were too strong. RPBE's error is mostly that of NH₃ and two alkanes, which it binds too weakly or not at all. In rev-vdW-DF2, 7 differences between them of over 0.2 eV (0.61 on average) were 25% off, and 100% had the right sign. So rev-vdW-DF2 missed our pass mark (0.2 eV and 25%, with differences under 50% off and 85% right in sign). Trends between faces are barely tested. No measured case had a halogen, a precursor or a large ligand, or was on Mo or a compound.", "In all 26 whole reactions that were checked against tabulated enthalpies (of metal halides, carbonyls and RuO₄), all four methods put the way from the gaseous precursor to the film too far uphill, by a mean 1.6 to 1.9 eV a molecule (47% to 57% of the mean size). Their spread doesn't show this error, and how it's shared among the steps is unknown.", "A random 75 early fragments were searched again, about three times as hard and from another seed. In rev-vdW-DF2 that found a state over 0.1 eV lower (3% of a mean formation energy) in 6 of them, by at most 0.8 eV. The larger ones among them had had about 50 to 65 starts on PET-MAD, where later ones have 112."], "adsorption_energy_eV": {"reaction": "Al(CH3)2Cl(g) → Al(CH3)2Cl*", "rev-vdW-DF2": -1.43, "r²SCAN+rVV10": -1.5, "optB88-vdW": -1.48, "RPBE": -0.59, "range": "0.91 eV, 73% of their mean size (0.07 eV without RPBE)", "signs": "agree"}, "formation_energy_eV": {"reaction": "Al(solid) + 2 CH4(g) + HCl(g) → Al(CH3)2Cl* + 1.5 H2(g)", "rev-vdW-DF2": -1.29, "r²SCAN+rVV10": -1.28, "optB88-vdW": -1.55, "RPBE": -0.34, "range": "1.21 eV, 109% of their mean size (0.27 eV without RPBE)", "signs": "agree"}, "desorption": {"about": "Whole, by detailed balance with an ideal gas, assuming that every collision sticks with no barrier, on 15 sites a nm². It may react sooner. The adsorbate's atoms vibrate harmonically on a rigid slab, with imaginary modes and those under 50 cm⁻¹ raised to that, which understates the entropy of what is loosely bound.", "°C": [200, 300, 400], "rev-vdW-DF2_zero_point_change_on_adsorbing_eV": 0.02, "free_energy_of_adsorption_at_10_Pa_eV": {"rev-vdW-DF2": [-0.1, 0.16, 0.42], "r²SCAN+rVV10": [-0.17, 0.09, 0.35], "optB88-vdW": [-0.15, 0.11, 0.37], "RPBE": [0.74, 1.0, 1.26]}, "log10_rate_constant_per_s": {"rev-vdW-DF2": [2.8, 5.3, 7.0], "r²SCAN+rVV10": [2.1, 4.7, 6.5], "optB88-vdW": [2.3, 4.9, 6.6], "RPBE": [11.8, 12.7, 13.3], "range": [9.7, 8.0, 6.8], "range_without_RPBE": [0.7, 0.6, 0.5]}}, "in_rev-vdW-DF2": {"bonded": "Al to 2 Al and 1 Sc; Cl to 1 Sc", "bonds_to_the_slab_Å": {"Al1–Al(s)": [2.93, 2.98], "Al1–Sc(s)": [3.22], "Cl10–Sc(s)": [2.55]}, "own_bonds_Å": {"Al1–C2": 1.98, "Al1–C6": 1.98, "Al1–Cl10": 2.29}, "bader_charge_e": -0.4, "bader_charges_e": {"Al1": 1.89, "C2": -0.7, "C6": -0.7, "Cl10": -0.82}, "work_function_eV": {"clean": 4.43, "with_it": 4.63}, "d_band_centre_of_the_bonded_atoms_when_clean_eV": 1.95, "largest_move_of_a_slab_atom_Å": 0.21, "wavenumbers_cm-1": "22 50 58 99 118 130 140 149 150 177 211 317 547 576 603 652 656 712 1158 1164 1387 1390 1394 1399 2910 2913 2982 2983 3008 3009", "structure_Å": "Al1 0.00 0.00 2.50; C2 1.68 -0.65 3.32; H3 1.60 -0.47 4.41; H4 2.59 -0.15 2.96; H5 1.81 -1.74 3.18; C6 -1.69 -0.58 3.34; H7 -2.59 -0.05 2.97; H8 -1.61 -0.37 4.42; H9 -1.86 -1.66 3.22; Cl10 0.04 2.29 2.55; Sc(s) 0.05 2.04 0.01; Al(s) -1.40 -0.49 -0.03; Al(s) 1.50 -0.48 -0.03"}, "doubts": ["Some of these results are doubtful; see the notes after them."], "notes_on_the_results": {"doubts": ["In DFT 2 of its 5 starts didn't stay whole, and the lowest of those became Al(CH3)2* + Cl*, so this minimum may be a high and short-lived one, whose energy is no guide to how strongly the face binds it."]}, "run_times": ["a search for a fragment's poses with the learned potential PET-MAD (74 atoms): 777 s on 16 vCPUs (AMD EPYC).", "relaxations with a learned potential, and not DFT (74 atoms): 23 s on one shared H100.", "rev-vdW-DF2 relaxation of a slab, 6 runs (64 to 74 atoms): 17 to 328 s each on 16 vCPUs (AMD EPYC, Intel Xeon).", "rev-vdW-DF2 single point on a slab, with a search for lower electronic states, 3 runs (64 to 74 atoms): 14 to 185 s each on 16 vCPUs (AMD EPYC).", "r²SCAN+rVV10 single point on a slab, with a search for lower electronic states, 2 runs (64 to 74 atoms): 59 to 143 s each on 16 vCPUs (AMD EPYC).", "optB88-vdW single point on a slab, with a search for lower electronic states, 2 runs (64 to 74 atoms): 23 to 42 s each on 16 vCPUs (AMD EPYC).", "RPBE single point on a slab, with a search for lower electronic states, 2 runs (64 to 74 atoms): 12 to 28 s each on 16 vCPUs (AMD EPYC).", "rev-vdW-DF2 force constants of an adsorbate by finite differences in the DFT code, 2 runs (74 atoms): 394 to 470 s each on 16 vCPUs (AMD EPYC)."]}